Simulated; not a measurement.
{"formula": "Li2CN2", "space_group": "I4/mmm", "property": "band gap", "method": {"name": "HSE06, without phonons or spin–orbit coupling, but for the values that name the coupling", "program": "dft"}, "notes": ["Coordinates of k are in the reciprocal axes of the conventional cell."], "caution": "The crystal's structure or ground state is in some doubt; see the notes after the results.", "values": {"band_gap_eV": 4.89, "gap_type": "direct", "valence_top_at": "zone-boundary point k = (0, 0, 1)", "conduction_bottom_at": "zone-boundary point k = (0, 0, 1)", "least_direct_gap_eV": 4.89, "band_gap_with_spin_orbit_eV": 4.88}, "structure": {"cell": {"a": 3.656, "c": 8.705}, "sites": [["Li", "4d", 0, 0.5, 0.25], ["C", "2a", 0, 0, 0], ["N", "4e", 0, 0, 0.141]], "relaxed_in": "r²SCAN", "starting_structure": "a measured one from the Crystallography Open Database"}, "ground_state": {"method": "r²SCAN", "program": "dft", "energy_above_hull_meV_per_atom": 0, "band_gap_eV": 4.06, "magnetic_order": "none"}, "notes_on_the_results": {"notes": ["The gap with spin–orbit coupling is HSE06's, less the 0.01 eV that the coupling takes from the gap in r²SCAN on this structure.", "The remaining notes are on the crystal's structure and ground state.", "Learned potentials relaxed some other structures of this formula and put them higher, and DFT didn't calculate them, so one may still be lower."], "on_the_method": {"known_error": "In our tests on crystals other than halides to which it gave 4 to 6 eV, HSE06 missed 14 measured band gaps by 0.4 eV on average, nearly always too narrow, and 28 edges of absorption by as much, either way."}}, "run_times": {"this_property": ["HSE06 single point with band energies (5 atoms, 75 k-points, bands at 1 k-point): 5 s on 16 vCPUs (AMD EPYC).", "r²SCAN+SOC single point with band energies (5 atoms, 147 k-points, with a search for the band edges over many further k-points): 9 s on 4 vCPUs (AMD EPYC).", "Together these used 1.9 vCPU-minutes.", "Of these, the runs added for a study of the band edges with spin–orbit coupling (methods run: r²SCAN+SOC) used 36 vCPU-seconds.", "A calculation may also rest on runs that weren't added for it."]}}